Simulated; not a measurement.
{"formula": "LiCe2Ag3S6", "space_group": "C2/m", "property": "relaxed structure and formation energy", "method": {"name": "r²SCAN", "program": "dft", "known_error": "On compounds other than oxides and halides in our tests, it missed measured formation enthalpies by 0.06 eV per atom and volumes by 1.6% on average. Its competing phases and elements may have used any of our builds. Put on one zero, their energies agreed within 0.13 meV per atom in nine of ten, but about one magnetic run in fifty ended in another state."}, "notes": ["A learned potential took the relaxation's first steps, and DFT finished it. No distortion of lower symmetry was looked for, except any that an order of spins or orbitals brings, so the crystal may be unstable against one.", "The hull is built from a list of measured and predicted phases of these elements, in the same method. Most of those were relaxed by a learned potential and then loosely by DFT, which in a few left the potential's cell as it was.", "In our tests the cohesive energies of 22 transition metals missed by 0.4 eV per atom on average, and a compound carries its elements' errors in proportion.", "A label such as Ag1 counts that element's sites, in the structure's order.", "The formation energy is relative to bcc Li, fcc Ag, fcc Ce and orthorhombic S₈.", "Our list of phases has no other structure of this formula, so none was compared.", "r²SCAN leaves the 4f electron of trivalent Ce at the Fermi level, which can make an insulator a metal. A partly filled 4f shell has several states in r²SCAN, and a calculation can end in one that is up to 0.1 eV per atom above the lowest.", "r²SCAN puts Cu's and Ag's filled d levels too high, so such a compound's gap is typically 0.6 to 1.1 eV too narrow, and can close."], "caution": "Some of these results are doubtful; see the notes after them.", "values": {"formation_energy_eV_per_atom": -1.219, "energy_above_hull_meV_per_atom": 51, "cohesive_energy_eV_per_atom": 4.21, "band_gap_eV": 0.58, "gap_is_direct": true, "least_direct_gap_eV": 0.58, "density_g_per_cm3": 5.3, "volume_Å3_per_atom": 20.97, "magnetic_order": "none", "dimensions_of_bonding": 3, "is_polar": false, "nearest_neighbours_Å": {"Ce–S": 2.58, "Ag–S": 2.59, "Li–S": 2.68}, "neighbours": {"Li": "6 S (2 at 2.68 and 4 at 2.80 Å) [LiS₆ octahedron, angles 85 to 95°]", "Ag1 and Ag2": "6 S at 2.59 to 2.91 Å [AgS₆ octahedron, uneven bonds, angles 87 to 93°]", "Ce": "6 S at 2.58 to 2.83 Å [CeS₆ octahedron, angles 80 to 98°]", "S1": "3 Ag (1 at 2.61 and 2 at 2.85 Å), 1 Li at 2.68 Å and 2 Ce at 2.74 Å", "S2": "3 Ag (1 at 2.69 and 2 at 2.91 Å) and 3 Ce (2 at 2.79 and 1 at 2.83 Å)", "S3": "1 Ce at 2.58 Å, 3 Ag (1 at 2.59 and 2 at 2.83 Å) and 2 Li at 2.80 Å"}, "shortest_distances_of_other_pairs_Å": {"Ag–Ce": 3.69, "Li–Ag": 3.8, "Li–Ce": 3.8, "Ag–Ag": 3.93}, "lowest_mixture_of_other_formulas": [{"formula": "Ce3S5", "space_group": "Pnma", "share_of_atoms": 0.333, "formation_energy_eV_per_atom": -2.314, "structure_is_by_analogy": true}, {"formula": "Ag2S", "space_group": "Cmcm", "share_of_atoms": 0.25, "formation_energy_eV_per_atom": -0.125, "structure_is_from": "the Materials Project"}, {"formula": "LiAgS", "space_group": "Fddd", "share_of_atoms": 0.25, "formation_energy_eV_per_atom": -0.824, "structure_is_by_analogy": true}, {"formula": "CeS3", "space_group": "P2_1/m", "share_of_atoms": 0.167, "formation_energy_eV_per_atom": -1.567, "structure_is_by_analogy": true}], "energy_above_that_mixture_meV_per_atom": 51}, "structure": {"cell": {"a": 16.152, "b": 4.116, "c": 7.677, "beta": 99.6}, "sites": [["Li", "2a", 0, 0, 0], ["Ag", "2c", 0, 0, 0.5], ["Ag", "4i", 0.3312, 0, 0.1664], ["Ce", "4i", 0.3447, 0, 0.6813], ["S", "4i", 0.1674, 0, 0.0895], ["S", "4i", 0.1691, 0, 0.5664], ["S", "4i", 0.4934, 0, 0.2441]], "relaxed_in": "r²SCAN", "before_relaxation": {"source": "a calculated one from the Alexandria database", "space_group": "C2/m", "cell": {"a": 16.11, "b": 4.139, "c": 7.696, "beta": 99.16}, "sites": [["Li", "2a", 0, 0, 0], ["Ag", "2c", 0, 0, 0.5], ["Ag", "4i", 0.3301, 0, 0.1699], ["Ce", "4i", 0.3444, 0, 0.6814], ["S", "4i", 0.167, 0, 0.09], ["S", "4i", 0.169, 0, 0.5642], ["S", "4i", 0.4928, 0, 0.243]]}}, "notes_on_the_results": {"notes": ["With a gap as narrow as this crystal's, r²SCAN can put the wrong valley lowest, as it does in Ge.", "Through its 6 S, Li shares edges with 2 Li, 6 Ag and 4 Ce, and corners with 6 Ag. Through its 6 S, Ag1 shares edges with 2 Li, 6 Ag and 4 Ce, and corners with 4 Li and 2 Ce. Through its 6 S, Ag2 shares edges with 2 Li, 6 Ag and 4 Ce, and corners with 1 Li and 5 Ce. Through its 6 S, Ce shares edges with 2 Li, 6 Ag and 4 Ce, and corners with 6 Ag.", "No moments survive from a start with parallel spins.", "The band gap is direct, at the zone-boundary point k = (0.5, 0.5, 0). The conduction bands are as low at Γ, to within 0.01 eV. Here k is in the reciprocal axes of the conventional cell.", "Its Ce comes out tetravalent, with no moment, which is doubtful in a compound without N, O, F or Cl: in our tests Ce was trivalent in all 30 such compounds that had a gap and a measured structure, though most of their formulas ask for that. So the real crystal, if it exists, may have moments on Ce, and then a narrower gap or none, whatever the method's usual error."]}, "run_times": {"relaxation_and_ground_state": ["The learned potential PET-MAD, first guess at the structure, which DFT may not use (12 atoms): 16 s on 4 vCPUs (AMD EPYC).", "r²SCAN single point, 3 runs (12 atoms): from 29 s (36 k-points, spin-polarised) to 48 s (192 k-points) on 4 vCPUs (Intel Xeon), summing to 2.0 min.", "r²SCAN relaxation (12 atoms, 80 k-points, 7 steps): 16 s on 16 vCPUs (Intel Xeon).", "r²SCAN single point with band energies (12 atoms, 96 k-points, bands at 169 k-points): 22 s on 16 vCPUs (Intel Xeon).", "r²SCAN single point with band energies, 2 runs (12 atoms, 96 k-points): 28 s (bands at 38 k-points) and 45 s (bands at 29 k-points) on 4 vCPUs (Intel Xeon).", "Together these used 24 vCPU-minutes."]}}